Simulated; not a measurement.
{"formula": "Sr3Pd2Ga3", "space_group": "Cmcm", "property": "Bader charges", "method": {"name": "r²SCAN, with Bader's analysis of the density", "program": "our DFT code", "known_error": "In our tests on over 100 crystals, our DFT code's and VASP's mean charges of an element differed by 0.01 e in the median, and by about 0.3 e at most, in perchlorates, where our DFT code's match a calculation with all the electrons."}, "notes": ["Sites are numbered by element in the order of the structure's list, and are given only where an element's atoms differ by 0.05 e or more.", "A Bader charge is not an oxidation state: in a salt it's usually smaller, and in an alloy it also counts how the atoms share the space.", "Our own script averages the atoms' charges, and gives any maximum of the density on a bond between two like atoms of a non-metal or metalloid to those atoms.", "Electrons between the atoms, as in an electride, count as an atom's unless the density has a maximum there."], "values": {"mean_charges_e": {"Sr": 1.32, "Pd": -1.22, "Ga": -0.5}, "charges_of_unlike_sites_e": {"Ga1": -0.99, "Ga2": -0.25}, "mean_basin_volumes_Å3": {"Sr": 20.9, "Pd": 27.7, "Ga": 27.5}}, "structure": {"cell": {"a": 4.302, "b": 11.508, "c": 16.215}, "sites": [["Sr", "4c", 0, 0.1489, 0.25], ["Sr", "8f", 0, 0.4435, 0.1052], ["Pd", "8f", 0, 0.2679, 0.6094], ["Ga", "4c", 0, 0.8519, 0.25], ["Ga", "8f", 0, 0.1697, 0.0374]], "relaxed_in": "r²SCAN", "starting_structure": "a calculated one from the Alexandria database"}, "ground_state": {"method": "r²SCAN", "program": "our DFT code", "energy_above_hull_meV_per_atom": 40, "magnetic_order": "none"}, "run_times": {"this_property": ["Our DFT code, r²SCAN single point with Bader charges (16 atoms, 288 k-points): 27 s on 16 vCPUs (Intel Xeon)."]}}